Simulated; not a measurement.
{"material": "Au(111) on PtSi(210) (MnP structure)", "family": "metal films on silicides and a germanide", "design": {"metal": "Au(111)", "substrate": "PtSi(210)"}, "interface": "Au(111) on PtSi(210) (MnP structure)", "metal_structure": "fcc", "model": "A clean film on a clean face, at 0 K. It is strained to a common cell with at least six of its atoms to a layer, and never to a smaller one or a multiple of that, even where the two lattices match, so it usually meets the face at many different sites. The work of adhesion is the work to part them, or twice the metal's surface energy if that is less. The contact angle follows from it by the Young–Dupré equation.", "method": "r²SCAN+rVV10 with PAW at 450 eV, in the DFT code. The learned potential PET-MAD searched for the face's reconstruction and the film's placing, and DFT relaxed the lowest that it found, with the ceramic's lower half held and the film's outer layers rigid. There is no dipole correction. Each material's crystal and surface energy, and an insulator's band edges, were calculated once beforehand, and aren't among this design's timed runs.", "check_against_measurements": {"summary": "No measurement of wetting was found for these crystals, so the values are unchecked. On insulating oxides and halides, the same method's changes were 0.73 J/m² off, against 0.84 for predicting none.", "properties": {}}, "known_limit": "The work to part is the strained film's, while the metal's surface energy is the unstrained one. The contact angle, the cap on the work of adhesion and any interface energy therefore mix the two, and may be biased where the strain changes the film's area by over 5%, as it does in this cell. The size of that bias wasn't calculated.", "warnings": ["To fit the cell, the film is strained by over 7% in one direction, far more than a thick film would hold. The work to part is that strained film's, while the metal's surface energy, which sets the contact angle and caps the work of adhesion, is the unstrained one."], "work_of_adhesion_J_per_m2": 2.29, "work_to_part_J_per_m2": 2.29, "work_to_part_before_sides_relax_J_per_m2": 2.6, "work_to_part_by_PET_MAD_J_per_m2": 1.72, "given_back_as_sides_relax_J_per_m2": {"film": 0.2, "ceramic": 0.11}, "contact_angle_degrees": 29, "metal_surface_energy_J_per_m2": 1.22, "ceramic_surface_energy_mean_of_both_faces_J_per_m2": 1.63, "first_layer_above_highest_ceramic_atom_angstrom": 1.7, "first_layer_to_nearest_ceramic_atom": {"Au–Si": {"least_angstrom": 2.35, "mean_angstrom": 2.67, "film_atoms": 14, "film_atoms_near_the_least": 11, "near_means_within_angstrom": 0.35}, "Au–Pt": {"least_angstrom": 2.69, "mean_angstrom": 2.9, "film_atoms": 14, "film_atoms_near_the_least": 11, "near_means_within_angstrom": 0.35}}, "in_the_top_angstrom_of_a_cell_of_the_bare_face": "2 Si and 2 Pt", "area_angstrom2": 108.2, "film_principal_strains": [0.0743, -0.0114], "angle_as_laid_between_film_shortest_in_plane_bond_and_face_shortest_repeat_degrees": 0.0, "k_mesh": [4, 2, 1], "crystals": ["PtSi is indexed in Pnma, with a = 5.602 Å, b = 3.598 Å, c = 5.934 Å, as DFT relaxed it. It started from the Crystallography Open Database's entry 2106969, which PET-MAD relaxed first."], "structure_relaxed_by_PET_MAD": {"cell_angstrom": [[0.0, 5.934, 0.0], [-18.24, 0.0, 0.0], [0.0, 0.0, 28.095]], "elements": ["Si", "Si", "Si", "Si", "Pt", "Pt", "Pt", "Pt", "Pt", "Pt", "Pt", "Pt", "Si", "Si", "Si", "Si", "Si", "Si", "Si", "Si", "Pt", "Pt", "Pt", "Pt", "Pt", "Pt", "Pt", "Pt", "Si", "Si", "Si", "Si", "Si", "Si", "Si", "Si", "Pt", "Pt", "Pt", "Pt", "Pt", "Pt", "Pt", "Pt", "Si", "Si", "Si", "Si", "Si", "Si", "Si", "Si", "Pt", "Pt", "Pt", "Pt", "Pt", "Pt", "Pt", "Pt", "Si", "Si", "Si", "Si", "Au", "Au", "Au", "Au", "Au", "Au", "Au", "Au", "Au", "Au", "Au", "Au", "Au", "Au", "Au", "Au", "Au", "Au", "Au", "Au", "Au", "Au", "Au", "Au", "Au", "Au", "Au", "Au", "Au", "Au", "Au", "Au", "Au", "Au", "Au", "Au", "Au", "Au", "Au", "Au", "Au", "Au", "Au", "Au", "Au", "Au", "Au", "Au", "Au", "Au", "Au", "Au", "Au", "Au", "Au", "Au"], "positions_angstrom": [[-1.328, 3.705, 5.5], [-10.449, 3.705, 5.5], [-5.888, 5.193, 5.501], [-15.008, 5.193, 5.501], [-3.506, 4.781, 5.881], [-12.626, 4.781, 5.881], [-8.067, 4.117, 5.883], [-17.187, 4.117, 5.883], [-4.966, 1.045, 6.846], [-14.086, 1.045, 6.846], [-0.406, 1.92, 6.846], [-9.526, 1.92, 6.846], [-2.42, 0.64, 6.981], [-11.54, 0.64, 6.981], [-6.98, 2.326, 6.982], [-16.1, 2.326, 6.982], [-8.96, 5.568, 7.447], [-18.08, 5.568, 7.447], [-4.399, 3.331, 7.444], [-13.519, 3.331, 7.444], [-6.331, 4.703, 8.015], [-15.451, 4.703, 8.015], [-1.772, 4.196, 8.015], [-10.893, 4.196, 8.015], [-7.828, 1.145, 8.986], [-16.949, 1.145, 8.986], [-3.268, 1.822, 8.986], [-12.389, 1.822, 8.986], [-5.278, 0.489, 9.333], [-14.399, 0.489, 9.333], [-0.718, 2.478, 9.333], [-9.838, 2.478, 9.333], [-7.197, 3.424, 9.82], [-16.293, 3.416, 9.798], [-2.632, 5.48, 9.803], [-11.721, 5.496, 9.817], [-0.049, 4.776, 10.089], [-9.178, 4.793, 10.165], [-4.612, 4.122, 10.148], [-13.71, 4.121, 10.099], [-1.537, 1.188, 11.166], [-10.629, 1.206, 11.189], [-6.095, 1.785, 11.186], [-15.182, 1.788, 11.144], [-8.092, 0.447, 11.718], [-17.135, 0.389, 11.52], [-3.495, 2.545, 11.637], [-12.636, 2.563, 11.663], [-5.432, 5.422, 12.036], [-14.57, 5.361, 12.0], [-0.864, 3.466, 11.979], [-10.027, 3.537, 12.077], [-2.835, 4.796, 12.278], [-12.028, 4.838, 12.282], [-7.424, 4.111, 12.3], [-16.569, 4.077, 12.269], [-4.332, 1.137, 13.322], [-13.573, 1.121, 13.305], [-8.997, 1.888, 13.401], [-17.954, 1.772, 13.215], [-1.518, 0.192, 13.724], [-11.192, 0.654, 13.725], [-6.365, 2.522, 13.7], [-15.625, 2.402, 13.756], [-20.399, 4.41, 15.44], [-20.529, 7.468, 15.544], [-23.003, 5.791, 15.666], [-25.546, 4.423, 15.311], [-22.948, 8.926, 15.479], [-25.508, 7.29, 15.606], [-28.033, 6.137, 15.609], [-30.782, 4.927, 15.274], [-28.143, 9.26, 15.61], [-30.673, 8.039, 15.6], [-33.423, 6.758, 15.641], [-17.578, 5.363, 14.704], [-33.456, 9.855, 15.623], [-17.921, 8.72, 15.739], [-18.72, 4.181, 17.927], [-18.686, 7.058, 17.871], [-21.263, 5.794, 17.931], [-23.886, 4.395, 17.904], [-21.286, 8.79, 17.891], [-23.863, 7.394, 17.936], [-26.444, 6.023, 17.924], [-29.1, 4.843, 17.876], [-26.44, 9.031, 17.892], [-29.074, 7.804, 17.937], [-31.682, 6.526, 17.896], [-34.369, 5.364, 17.896], [-31.657, 9.536, 17.848], [-34.314, 8.302, 17.941], [-16.955, 3.84, 20.228], [-16.955, 6.807, 20.228], [-19.561, 5.536, 20.228], [-22.166, 4.264, 20.228], [-19.561, 8.503, 20.228], [-22.166, 7.231, 20.228], [-24.772, 5.96, 20.228], [-27.378, 4.688, 20.228], [-24.772, 8.927, 20.228], [-27.378, 7.655, 20.228], [-29.984, 6.384, 20.228], [-32.59, 5.112, 20.228], [-29.984, 9.351, 20.228], [-32.59, 8.079, 20.228], [-20.429, 4.123, 22.595], [-20.429, 7.09, 22.595], [-23.035, 5.818, 22.595], [-25.641, 4.547, 22.595], [-23.035, 8.786, 22.595], [-25.641, 7.514, 22.595], [-28.247, 6.242, 22.595], [-30.852, 4.971, 22.595], [-28.247, 9.209, 22.595], [-30.852, 7.938, 22.595], [-33.458, 6.666, 22.595], [-17.824, 5.394, 22.595], [-33.458, 9.633, 22.595], [-17.824, 8.362, 22.595]]}, "structure_relaxed_by_DFT": {"cell_angstrom": [[0.0, 5.934, 0.0], [-18.24, 0.0, 0.0], [0.0, 0.0, 28.095]], "elements": ["Si", "Si", "Si", "Si", "Pt", "Pt", "Pt", "Pt", "Pt", "Pt", "Pt", "Pt", "Si", "Si", "Si", "Si", "Si", "Si", "Si", "Si", "Pt", "Pt", "Pt", "Pt", "Pt", "Pt", "Pt", "Pt", "Si", "Si", "Si", "Si", "Si", "Si", "Si", "Si", "Pt", "Pt", "Pt", "Pt", "Pt", "Pt", "Pt", "Pt", "Si", "Si", "Si", "Si", "Si", "Si", "Si", "Si", "Pt", "Pt", "Pt", "Pt", "Pt", "Pt", "Pt", "Pt", "Si", "Si", "Si", "Si", "Au", "Au", "Au", "Au", "Au", "Au", "Au", "Au", "Au", "Au", "Au", "Au", "Au", "Au", "Au", "Au", "Au", "Au", "Au", "Au", "Au", "Au", "Au", "Au", "Au", "Au", "Au", "Au", "Au", "Au", "Au", "Au", "Au", "Au", "Au", "Au", "Au", "Au", "Au", "Au", "Au", "Au", "Au", "Au", "Au", "Au", "Au", "Au", "Au", "Au", "Au", "Au", "Au", "Au", "Au", "Au"], "positions_angstrom": [[-1.328, 3.705, 5.5], [-10.449, 3.705, 5.5], [-5.888, 5.193, 5.501], [-15.008, 5.193, 5.501], [-3.506, 4.781, 5.881], [-12.626, 4.781, 5.881], [-8.067, 4.117, 5.883], [-17.187, 4.117, 5.883], [-4.966, 1.045, 6.846], [-14.086, 1.045, 6.846], [-0.406, 1.92, 6.846], [-9.526, 1.92, 6.846], [-2.42, 0.64, 6.981], [-11.54, 0.64, 6.981], [-6.98, 2.326, 6.982], [-16.1, 2.326, 6.982], [-8.96, 5.568, 7.447], [-18.08, 5.568, 7.447], [-4.399, 3.331, 7.444], [-13.519, 3.331, 7.444], [-6.331, 4.703, 8.015], [-15.451, 4.703, 8.015], [-1.772, 4.196, 8.015], [-10.893, 4.196, 8.015], [-7.828, 1.145, 8.986], [-16.949, 1.145, 8.986], [-3.268, 1.822, 8.986], [-12.389, 1.822, 8.986], [-5.278, 0.489, 9.333], [-14.399, 0.489, 9.333], [-0.718, 2.478, 9.333], [-9.838, 2.478, 9.333], [-7.24, 3.43, 9.803], [-16.334, 3.42, 9.782], [-2.681, 5.472, 9.787], [-11.758, 5.492, 9.813], [-0.075, 4.767, 10.084], [-9.204, 4.789, 10.16], [-4.645, 4.127, 10.137], [-13.73, 4.124, 10.101], [-1.583, 1.18, 11.128], [-10.679, 1.225, 11.158], [-6.131, 1.783, 11.148], [-15.236, 1.773, 11.104], [-8.127, 0.454, 11.666], [-17.175, 0.39, 11.487], [-3.535, 2.543, 11.579], [-12.656, 2.58, 11.629], [-5.49, 5.389, 12.052], [-14.627, 5.328, 12.022], [-0.942, 3.48, 11.972], [-10.079, 3.602, 12.124], [-2.911, 4.785, 12.28], [-12.092, 4.85, 12.306], [-7.493, 4.121, 12.308], [-16.631, 4.072, 12.253], [-4.354, 1.142, 13.252], [-13.624, 1.152, 13.233], [-9.029, 1.88, 13.327], [-18.014, 1.772, 13.156], [-1.627, 0.276, 13.646], [-11.238, 0.733, 13.668], [-6.405, 2.488, 13.614], [-15.674, 2.398, 13.677], [-20.438, 4.405, 15.286], [-20.546, 7.514, 15.484], [-23.028, 5.751, 15.548], [-25.594, 4.424, 15.208], [-22.993, 8.918, 15.376], [-25.52, 7.246, 15.486], [-28.11, 6.242, 15.563], [-30.888, 5.072, 15.229], [-28.192, 9.395, 15.413], [-30.706, 8.19, 15.432], [-33.509, 6.788, 15.555], [-17.658, 5.404, 14.645], [-33.485, 9.9, 15.47], [-17.906, 8.752, 15.629], [-18.765, 4.196, 17.753], [-18.68, 7.038, 17.682], [-21.267, 5.8, 17.748], [-23.932, 4.379, 17.74], [-21.31, 8.816, 17.76], [-23.856, 7.391, 17.755], [-26.446, 6.003, 17.775], [-29.146, 4.858, 17.724], [-26.47, 9.006, 17.683], [-29.097, 7.854, 17.741], [-31.682, 6.555, 17.705], [-34.399, 5.362, 17.749], [-31.706, 9.56, 17.701], [-34.326, 8.327, 17.781], [-16.958, 3.829, 20.01], [-16.958, 6.796, 20.01], [-19.564, 5.525, 20.01], [-22.17, 4.253, 20.01], [-19.564, 8.492, 20.01], [-22.17, 7.22, 20.01], [-24.775, 5.948, 20.01], [-27.381, 4.677, 20.01], [-24.775, 8.916, 20.01], [-27.381, 7.644, 20.01], [-29.987, 6.372, 20.01], [-32.593, 5.101, 20.01], [-29.987, 9.339, 20.01], [-32.593, 8.068, 20.01], [-20.432, 4.112, 22.377], [-20.432, 7.079, 22.377], [-23.038, 5.807, 22.377], [-25.644, 4.536, 22.377], [-23.038, 8.774, 22.377], [-25.644, 7.503, 22.377], [-28.25, 6.231, 22.377], [-30.855, 4.959, 22.377], [-28.25, 9.198, 22.377], [-30.855, 7.926, 22.377], [-33.461, 6.655, 22.377], [-17.827, 5.383, 22.377], [-33.461, 9.622, 22.377], [-17.827, 8.35, 22.377]]}, "run_times": ["search of a film's placings with PET-MAD (120 atoms): 90 s on 16 vCPUs (AMD EPYC).", "r²SCAN+rVV10 relaxation of a slab, 5 runs (56 to 120 atoms): 68 to 527 s each on 16 vCPUs (AMD EPYC)."]}